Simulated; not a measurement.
{"material": "amorphous In₃₈Sn₃₆Al₁₈Hf₈ oxide", "nominal_atomic_percent": {"Al": 6.62, "Hf": 2.94, "In": 13.97, "O": 63.24, "Sn": 13.24}, "how_its_cells_were_made": "The learned potential PET-MAD-S 1.6 cooled 6 melts of about 99 atoms (starting temperature 3700 to 4100 K) at 80 to 91 K/ps, with its pressure corrected to DFT's, to 45% of their starting temperature, and then to 300 K in a few ps. VASP, in r²SCAN+rVV10 without spin, then relaxed each glass's atoms and volume at 0 K. Springs kept the hot anions from pairing. So fast a quench leaves more disorder than a real glass has, and the composition may really crystallise or unmix.", "cells": 6, "density": {"method": "The volume that VASP's r²SCAN+rVV10 gave after the learned potential's quench.", "known_error": "It was 4% from the measured density (root mean square) in 45 oxide glasses and dense films.", "g_per_cm3": 6.61}, "thermal_conductivity": {"method": "Calculated by the harmonic theory of Allen and Feldman, in r²SCAN+rVV10 without spin, by our plane-wave PAW DFT code. That relaxed each cell's atoms again at its volume, to 0.003 eV/Å, and found its force constants by perturbation theory, at 500 eV and Γ. They were interpolated to 4×4×4 wavevectors, with the long-ranged forces of the Born charges. A mode's diffusivity sums its couplings to the others by the heat flux, and we gave that sum's delta function a Gaussian's standard deviation of 1.1 to 1.2 meV, which is four spacings of the lower half of the modes. The modes have Bose–Einstein statistics, and the structure is frozen at every temperature. Anharmonicity, the long free paths of sound waves, any electrons' heat and a film's interfaces are left out.", "known_error": "It usually reads low, and it failed its check on films. For about 55 bulk oxide glasses at room temperature, it gave a median 0.8 of the measured value, and 0.65 to 1.1 for eight in ten. About a quarter of those were measured as diffusivities, which we multiplied by our own heat capacities. For 19 oxide and nitride films the median was 0.8 too, but that range was 0.5 to 1.6, and it predicted the changes between one laboratory's films no better than assuming none. In–Zn and In–Ga–Zn oxides read 0.45 to 0.75, and no oxide of Hf or Zr could be checked. Other temperatures are nearly unchecked, and the cold values can be much lower still, as Si₃N₄'s was at 100 K.", "numerical_tests": "In tests on three to fourteen oxide cells each, other k-points, a higher cutoff or HSE06 moved the value at 300 K by under 2%. Twice the atoms moved Al₂O₃'s by 2%, and SiO₂'s by −1 ± 8%. VASP's force constants, with our own sum, agreed within 3% in two cells.", "cautions": ["Some of these results are doubtful; see the notes after them."], "at_300_k_w_per_m_k": 0.822, "its_standard_error_over_the_cells": 0.02, "by_cell_at_300_k_w_per_m_k": {"1": 0.788, "2": 0.822, "3": 0.896, "4": 0.795, "5": 0.788, "6": 0.84}, "thermal_diffusivity_at_300_k_mm2_per_s": 0.326, "by_temperature_w_per_m_k": {"100 K": 0.421, "150 K": 0.574, "200 K": 0.685, "250 K": 0.765, "300 K": 0.822, "400 K": 0.892, "500 K": 0.93, "600 K": 0.953}, "notes_on_the_results": {"cautions": ["In cell 1, some interpolated modes away from Γ are imaginary, and are left out."]}}, "minimum_thermal_conductivity": {"method": "Cahill and Pohl's formula, for comparison, with the speeds of sound from Voigt's averages of VASP's r²SCAN+rVV10 elastic constants. For those a learned potential proposed how the ions follow a strain.", "known_error": "For about 75 oxides and nitrides, the value at 300 K was a median 1.0 times the measured one, and 0.7 to 1.6 for eight in ten. Such cells' Young's moduli average about a fifth under the measured ones, so the speeds are probably a tenth low.", "longitudinal_and_transverse_speeds_km_per_s": [5.55, 2.87], "at_300_k_w_per_m_k": 1.0, "at_high_temperature_w_per_m_k": 1.2}, "thermodynamics": {"method": "Our harmonic sums over the same r²SCAN+rVV10 modes of our DFT code, at constant volume.", "known_error": "They weren't checked against measurements. They leave out anharmonicity, expansion, the glass transition and the configurational entropy.", "heat_capacity_j_per_g_k": {"100 K": 0.155, "150 K": 0.235, "200 K": 0.298, "250 K": 0.346, "300 K": 0.382, "400 K": 0.427, "500 K": 0.453, "600 K": 0.468}, "vibrational_entropy_at_300_k_j_per_k_and_mole_of_atoms": 19.4, "zero_point_energy_mev_per_atom": 69.4}, "vibrations": {"method": "Our sums over the same harmonic r²SCAN+rVV10 modes and Allen–Feldman diffusivities of our DFT code, with the cells pooled. A participation ratio is 1 where all atoms share a mode's energy equally.", "known_error": "They weren't checked against measurements. In four cells of various glasses, VASP's wavenumbers agreed within about 5 cm⁻¹ (root mean square). So small a cell describes the lowest band poorly, and overstates a localised mode's participation ratio.", "columns": ["per cent of the modes", "their mean diffusivity in mm²/s", "per cent of the conductivity at 300 K", "their mean participation ratio at Γ", "per cent of the infrared intensity at Γ, by the Born charges of every cell"], "by_wavenumber_per_cm": {"0 to 50": [1.1, 1.172, 5.3, 0.15, 0.1], "50 to 100": [7.3, 0.512, 15.1, 0.22, 1.0], "100 to 150": [10.2, 0.414, 16.7, 0.27, 1.7], "150 to 200": [8.9, 0.371, 12.8, 0.34, 3.9], "200 to 250": [8.4, 0.302, 9.5, 0.39, 6.1], "250 to 300": [7.2, 0.253, 6.4, 0.38, 7.9], "300 to 350": [6.7, 0.247, 5.5, 0.34, 9.6], "350 to 400": [6.7, 0.251, 5.3, 0.32, 9.6], "400 to 450": [6.7, 0.258, 5.1, 0.33, 10.5], "450 to 500": [6.7, 0.282, 5.1, 0.32, 12.6], "500 to 550": [6.4, 0.27, 4.3, 0.29, 9.4], "550 to 600": [5.6, 0.26, 3.3, 0.27, 7.5], "600 to 650": [5.2, 0.225, 2.4, 0.24, 6.5], "650 to 700": [4.6, 0.187, 1.6, 0.2, 4.8], "700 to 750": [3.8, 0.155, 1.0, 0.14, 3.8], "750 to 800": [2.9, 0.102, 0.4, 0.08, 2.8], "800 to 850": [0.9, 0.07, 0.1, 0.05, 1.0], "850 to 900": [0.6, 0.037, 0.0, 0.04, 1.1], "900 to 950": [0.1, 0.008, 0.0, 0.04, 0.0], "950 to 1000": [0.1, 0.009, 0.0, 0.02, 0.1]}}, "dielectric_response": {"method": "Perturbation theory in r²SCAN+rVV10 by our DFT code, on a shifted 2×2×2 mesh, with the ions' part from the harmonic modes at Γ. One soft mode can dominate that part in a cell, so these are medians over every cell.", "known_error": "These weren't themselves checked against measurements. In 356 oxide cells both constants were a median 2% above those of a method in VASP, whose static constant erred by about 25% against measured oxides. That one was 1.6 to 1.8 times too high for five of nine films with much La or Zr, and only 0.4 to 0.6 of the four highest measured constants, those of Nb₂O₅, SrTa₂O₆, LaLuO₃ and a bismuth borate.", "electronic_dielectric_constant": 4.12, "static_dielectric_constant": 14.7, "mean_born_charges_e": {"Al": 2.93, "Hf": 4.91, "In": 3.35, "O": -2.13, "Sn": 4.09}}, "run_times": ["r²SCAN+rVV10 relaxation, perturbation theory with a field and Allen–Feldman sums in our DFT code, 6 runs (98 to 103 atoms): 517 to 630 s each on 16 vCPUs (AMD EPYC)."]}